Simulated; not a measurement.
{"formula": "K2Li2NpS4", "space_group": "C2/m", "property": "band gap", "method": {"name": "HSE06, without phonons or spin–orbit coupling", "program": "dft", "known_error": "We have no test on such magnets, and in our tests on four magnetic dioxides of actinides HSE06 missed the measured gap by 0.3 eV on average."}, "notes": ["The least direct gap is taken within one spin.", "HSE06's band edges were sought on its k-mesh, at points where the ground state's bands lie at or near their edges, and where its own levels pointed to a narrower gap. So a place that symmetry doesn't fix is usually taken from those bands, and is only rough.", "Spin–orbit coupling, which is left out, splits a partly filled f shell, and may change this gap markedly.", "Coordinates of k are in the reciprocal axes of the conventional cell.", "The remaining notes are on the crystal's structure and ground state.", "A partly filled 5f shell has several states in r²SCAN, and a calculation can end in one that is up to 0.1 eV per atom above the lowest, with another gap and another ranking of the magnetic orders.", "The ground state's moments on neptunium are the spins alone, without the orbital moments that spin–orbit coupling brings. The real moments on neptunium, and their order, may be quite different, or they may vanish.", "r²SCAN puts the filled 5f levels of neptunium too high and the empty ones too low, so the real gap may be much wider than r²SCAN's.", "r²SCAN can choose the wrong magnetic order, or give one to a crystal that really has none."], "caution": "Some of these results are doubtful; see the notes after them.", "structure": {"cell": {"a": 14.792, "b": 4.067, "c": 7.443, "beta": 110.58}, "sites": [["K", "4i", 0.1384, 0, 0.5621], ["Li", "4i", 0.3168, 0, 0.0117], ["Np", "2a", 0, 0, 0], ["S", "4i", 0.1948, 0, 0.168], ["S", "4i", 0.4813, 0, 0.2304]], "relaxed_in": "r²SCAN", "starting_structure": "a calculated one from the Alexandria database"}, "values": {"band_gap_eV": 2.59, "gap_type": "indirect", "valence_top_at": "zone-boundary point k = (0, 0, 0.5)", "conduction_bottom_at": "near k = (0, 0.33, 0)", "least_direct_gap_eV": 2.66, "least_direct_gap_at": "zone-boundary point k = (0.5, 0.5, −0.5)", "band_gap_with_spin_orbit_eV": null}, "ground_state": {"method": "r²SCAN", "program": "dft", "energy_above_hull_meV_per_atom": 18, "band_gap_eV": 0.95, "band_gap_with_spin_orbit_eV": 0.81, "magnetic_order": "ferromagnetic", "kind_of_order_is_decided_in_this_method": false}, "notes_on_the_results": {"notes": ["Both edges belong to the majority spin.", "HSE06's state is the lower of two that were found with the d or f orbitals filled differently, by 12 meV per atom.", "HSE06 with spin–orbit coupling isn't set up here for magnets. The change that the coupling makes in r²SCAN would leave a gap of 2.45 eV, but what it does to this partly filled shell there needn't hold in HSE06.", "The remaining notes are on the crystal's structure and ground state.", "The magnetic order is undecided, since the lowest states are too close to rank with confidence."]}, "run_times": {"this_property": ["HSE06 single point with band energies, 2 runs (9 atoms, 36 k-points, bands at 6 k-points, spin-polarised): 2.3 to 3.2 min each on 16 vCPUs.", "PBEsol+U single point, 2 runs (9 atoms, 12 k-points, spin-polarised): 3 to 5 s each on 4 vCPUs (AMD EPYC).", "PBEsol+U search for the lowest filling of the orbitals (9 atoms, 12 k-points, spin-polarised, light settings): 22 s on 4 vCPUs (AMD EPYC).", "Together these used 89 vCPU-minutes."]}}